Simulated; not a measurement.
{"formula": "Fe2NiAl", "space_group": "F-43m", "property": "orbital make-up of the electronic states", "method": {"name": "r²SCAN, with Löwdin's projections of the states", "program": "our DFT code", "known_error": "In our tests on 61 crystals, our DFT code and VASP agreed within 0.05 eV on a centre and 1 point on a share nine times in ten, but another choice of orbitals often changes a share by 10 to 60% of itself, and typically moves a centre by 0.1 eV, or by 0.3 for an early metal's d and 0.7 for a metal's p."}, "notes": ["Our DFT code projects the states on free atoms' orbitals, made orthogonal by Löwdin's method, and our own script averages over energy, so counts and shares are approximate.", "A shell's centre is the mean energy of the middle 80% of its filled states, over all its element's atoms, and its marks are the means around their 10% and 90% points. Its count includes its share of the bonds, so a formally empty shell has one too.", "Energies are from the Fermi level, and states are counted down to −12 eV, or −17 for Al 3p. A shell may have gaps between its marks, so its centre is a mean and needn't be a level. Weight in a distant band can pull a mark far out, and the centre too.", "Densities of states are of both spins, and are converged to about 5%, except beside narrow peaks and in dips. Those at the Fermi level are averaged over about 0.1 eV, so beside a steep edge they take in its tail.", "The rest of the states lies in shells that aren't named, such as most elements' outer s, or in no orbital, as between the atoms. Most metals' empty p shells aren't projected on, so their neighbours' counts and shares take in part of that weight.", "The remaining notes are on the crystal's structure and ground state.", "r²SCAN puts the magnetic metals Cr, Fe and Co too low in energy beside many of their compounds, so one that has been made can seem unstable, most of all where that element is among its competing phases.", "r²SCAN can give a metal moments that are too large, or that the real one lacks, and can choose the wrong order."], "values": {"filled_shells": {"Fe 3d": {"electrons_per_atom": 6.8, "centre_eV": -2.37, "lower_mark_eV": -4.6, "upper_mark_eV": -0.6}, "Ni 3d": {"electrons_per_atom": 8.8, "centre_eV": -2.49, "lower_mark_eV": -4.1, "upper_mark_eV": -1.1}, "Al 3p": {"electrons_per_atom": 2.7, "centre_eV": -3.76, "lower_mark_eV": -6.7, "upper_mark_eV": -1.2}}, "states_at_the_fermi_level_per_eV_per_atom": 0.31, "mean_states_per_eV_per_atom_in_ranges_from_the_fermi_level": {"−1.5 to 0 eV": 1.02, "−0.3 to 0 eV": 0.65, "0 to 0.3 eV": 0.22, "0 to 1.5 eV": 0.52}, "shares_at_the_fermi_level_percent": {"Fe 3d": 50, "Ni 3d": 18, "Al 3p": 17, "the rest": 15}, "states_at_the_fermi_level_per_eV_per_atom_of_its_element": {"Fe 3d": 0.31, "Ni 3d": 0.23, "Al 3p": 0.21}}, "structure": {"cell": {"a": 5.704}, "sites": [["Fe", "4a", 0, 0, 0], ["Fe", "4c", 0.25, 0.25, 0.25], ["Ni", "4b", 0.5, 0.5, 0.5], ["Al", "4d", 0.75, 0.75, 0.75]], "relaxed_in": "r²SCAN", "starting_structure": "a calculated one from the Open Quantum Materials Database"}, "ground_state": {"method": "r²SCAN", "program": "our DFT code", "energy_above_hull_meV_per_atom": 50, "magnetic_order": "ferromagnetic"}, "notes_on_the_results": {"notes": ["Within 1.5 eV of the Fermi level the density of states, per eV and atom and averaged over about 0.1 eV, is highest (1.54) at −1.40 eV. Within 1.5 eV of the Fermi level it is lowest (0.20) at +0.15 eV."]}, "run_times": {"this_property": ["Our DFT code, r²SCAN single point with density of states (4 atoms, 11×11×11 k-mesh, 20×20×20 k-mesh for the density of states, spin-polarised): 37 s on 4 vCPUs (Intel Xeon)."]}}